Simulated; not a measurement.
{"formula": "Fe4NiAl5", "space_group": "Pmmm", "property": "magnetic moments under pressure", "method": {"name": "r²SCAN, from cells of slightly less and more volume with the shape and atoms relaxed, at 0 K", "program": "dft", "known_error": "In our tests of r²SCAN on three strongly magnetic metals, the net moment's fall with pressure was within 12% of the measured one in two of them, but three times too small in YFe₂, and in 29 crystals whose d ln m/d ln V was 1 or more, another meta-GGA found no magnetic order in half, and typically differed by a factor of two in the rest."}, "notes": ["The remaining notes are on the crystal's structure and ground state.", "r²SCAN puts the magnetic metals Cr, Fe and Co too low in energy beside many of their compounds, so one that has been made can seem unstable, most of all where that element is among its competing phases.", "r²SCAN can give a metal moments that are too large, or that the real one lacks, and can choose the wrong order."], "caution": "Some of these results are doubtful; see the notes after them.", "values": {"log_moment_slope_with_log_volume": null, "hydrostatic_bulk_modulus_GPa": null}, "structure": {"cell": {"a": 2.726, "b": 2.984, "c": 15.288}, "sites": [["Fe", "2q", 0, 0, 0.1947], ["Fe", "2q", 0, 0, 0.3983], ["Ni", "1a", 0, 0, 0], ["Al", "1h", 0.5, 0.5, 0.5], ["Al", "2t", 0.5, 0.5, 0.0939], ["Al", "2t", 0.5, 0.5, 0.2966]], "relaxed_in": "r²SCAN", "starting_structure": "a calculated one from the Alexandria database"}, "ground_state": {"method": "r²SCAN", "program": "dft", "energy_above_hull_meV_per_atom": 46, "magnetic_order": "antiferromagnetic"}, "notes_on_the_results": {"notes": ["Under pressure the cell's shape doesn't follow smoothly, so the numbers that follow may be far off, and don't count as results. With 2% less and more volume (steps of 0.02 in ln V), and the shape and atoms relaxed, in the same magnetic order, the pressure changes by +2.24 and −2.11 GPa, which is a bulk modulus of 109 GPa. Each 1% of volume changes a by 0.08%, b by 0.22% and c by 0.71%. The integral of the spin density's size, which is 1.01 μB per atom, changes by −3.89% when squeezed and by +3.56% when stretched, so d ln m/d ln V is 1.86.", "The remaining notes are on the crystal's structure and ground state.", "The crystal's relaxation began in space group P4/mmm with 10 atoms in the primitive cell, and didn't keep that symmetry.", "Against the structure on which the magnetic orders were first compared, the lowest one's relaxation strains the crystal by up to 4.7%."]}, "run_times": {"this_property": ["r²SCAN relaxation in a fixed cell, 8 runs (20 atoms, 360 k-points, spin-polarised): from 16 s (1 step) to 61 s (3 steps) on 16 vCPUs, summing to 4.9 min."]}}